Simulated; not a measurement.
{"formula": "C10H8N2O2S", "space_group": "P-1", "property": "spin–orbit splittings at the band edges", "method": {"name": "r²SCAN with spin–orbit coupling", "program": "dft", "known_error": "In our tests on 11 semiconductors with no atom heavier than tellurium, r²SCAN's split-off energies were typically 5% under the measured ones (in Carrier and Wei, arXiv:cond-mat/0403409), while its gaps are usually too narrow, and its spin splittings have had only one test against measurement (Sakano et al., arXiv:1205.3005)."}, "notes": ["The bands, and so the gap, were made self-consistent with spin–orbit coupling, with no atom moved.", "The crystal has an inversion, which with time reversal keeps every level twofold, so no band's spins are split.", "Coordinates of k are in the reciprocal axes of the conventional cell.", "The remaining notes are on the crystal's structure and ground state.", "In a crystal of molecules, the gap in r²SCAN+rVV10 was typically 35 to 45% narrower than by G₀W₀ in our tests."], "caution": "The crystal's structure or ground state is in some doubt; see the notes after the results.", "structure": {"cell": {"a": 4.902, "b": 6.329, "c": 15.121, "alpha": 97.62, "beta": 97.04, "gamma": 90.81}, "sites": [["C", "2i", 0.1012, 0.4787, 0.359], ["C", "2i", 0.0875, 0.2842, 0.3929], ["C", "2i", 0.1214, 0.8615, 0.6464], ["C", "2i", 0.0889, 0.4746, 0.7112], ["C", "2i", 0.2911, 0.2332, 0.4687], ["C", "2i", 0.3391, 1.0347, 0.1545], ["C", "2i", 0.3118, 0.8169, 0.7175], ["C", "2i", 0.297, 0.6212, 0.7509], ["C", "2i", 0.4994, 0.4325, 0.1742], ["C", "2i", 0.4734, 1.0185, 0.245], ["H", "2i", 0.1389, 0.015, 0.6228], ["H", "2i", 0.2646, 0.5952, 0.3864], ["H", "2i", 0.073, 0.3218, 0.7352], ["H", "2i", 0.2985, 0.4687, 0.1959], ["H", "2i", 0.2457, 0.3161, 0.5333], ["H", "2i", 0.2885, 0.0624, 0.4725], ["H", "2i", 0.5725, 0.5671, 0.1445], ["H", "2i", 0.4993, 0.2825, 0.4599], ["O", "2i", 0.2938, 0.8377, 0.9471], ["O", "2i", 0.4127, 0.8735, 0.2865], ["N", "2i", 0.0147, 0.2407, 0.8986], ["N", "2i", 0.1482, 0.8885, 0.1224], ["S", "2i", 0.4321, 0.2173, 0.0815]], "relaxed_in": "r²SCAN+rVV10", "starting_structure": "a measured one from the Crystallography Open Database"}, "values": {"r²SCAN_gap_without_the_coupling_eV": 2.68, "r²SCAN_gap_with_the_coupling_eV": 2.68, "valence_top_at": "zone-boundary point k = (0.5, 0, −0.5)", "conduction_bottom_at": "zone-boundary point k = (0.5, 0, 0)", "valence_spin_splitting_meV": 0, "valence_spin_splitting_coefficient_α_eV_Å": 0, "conduction_spin_splitting_meV": 0, "conduction_spin_splitting_coefficient_α_eV_Å": 0}, "ground_state": {"method": "r²SCAN+rVV10", "program": "dft", "energy_above_hull_meV_per_atom": 334, "magnetic_order": "none"}, "notes_on_the_results": {"notes": ["Without the coupling, neither edge is a threefold level that lies clear of the other bands, so no split-off energy is given.", "The remaining notes are on the crystal's structure and ground state.", "The crystal's relaxation moved far from the starting structure.", "Its cell's b ends 10% shorter than in the measured structure from which it began. The calculation leaves out thermal and zero-point expansion."]}, "run_times": {"this_property": ["r²SCAN single point, 2 runs (46 atoms): 6 s (24 k-points) and 10 s (84 k-points) on 16 vCPUs (AMD EPYC).", "r²SCAN single point with band energies, 3 runs (46 atoms, 24 k-points): from 9 s (bands at 45 k-points) to 19 s (bands at 103 k-points) on 16 vCPUs (AMD EPYC), summing to 39 s.", "r²SCAN+SOC single point with band energies (46 atoms, 24 k-points, with a search for the band edges over many further k-points): 18 s on 16 vCPUs (Intel Xeon).", "Together these used 19 vCPU-minutes."]}}